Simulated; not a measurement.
{"formula": "Nb3Ge", "space_group": "Pm-3n", "property": "electron–phonon coupling and superconductivity", "method": {"name": "An attempt at harmonic phonons and their coupling to the electrons by linear response in r²SCAN, without spin–orbit coupling, and then at the isotropic Eliashberg equations, with an assumed μ* of 0.13, the conventional value (arXiv:cond-mat/9604124), which we take at the phonons' root mean square energy", "program": "dft", "known_error": "In our tests on 39 superconductors it gave 0.3 to 5.5 times the measured transition temperature, and typically 1.3 times, on 20 its λ was typically 1.5 times the value inferred from experiment, and a few metals that hardly superconduct, or don't, got transitions of up to 12 K."}, "notes": ["The DFT code relaxed the crystal again in r²SCAN, where its volume is the same. Linear response gave its harmonic phonons and their coupling to the electrons, on a mesh that stands for a supercell 15 Å wide. The electrons' smearing of 0.4 eV, with which the phonons were calculated, can hide a weak charge-density wave. For the sums over the Fermi surface, the phonons and their coupling were interpolated onto a much denser mesh.", "The remaining notes are on the crystal's structure and ground state.", "A real form can lie above another if it is made at high pressure or temperature. DFT can also misrank two forms, as r²SCAN puts rutile above anatase, and hcp Co above bcc."], "caution": "Some of these results are doubtful; see the notes after them.", "structure": {"cell": {"a": 5.147}, "sites": [["Nb", "6c", 0.25, 0, 0.5], ["Ge", "2a", 0, 0, 0]], "relaxed_in": "r²SCAN", "starting_structure": "a calculated one from the Materials Project"}, "values": {"electron_phonon_coupling_lambda": null, "superconducting_temperature_K": null}, "measured": ["The measured electron–phonon coupling is 1.6 (quoted by Talantsev, arXiv:2212.02396, 2022).", "The measured superconducting critical temperature is 23.2 K (quoted by Glowacki, Materials, 2025).", "The measured Sommerfeld coefficient is 30.3 mJ/K² per mole of formula units, by heat capacity (quoted by Stewart, arXiv:1505.06393, 2015).", "The coupling isn't measured directly. It is fitted to a tunnelling spectrum, or worked out from the critical temperature with an assumed Coulomb repulsion.", "A measured coefficient includes the enhancement of the electrons' mass by phonons and by spin fluctuations."], "ground_state": {"method": "r²SCAN", "program": "dft", "energy_above_hull_meV_per_atom": 50, "magnetic_order": "ferromagnetic", "kind_of_order_is_decided_in_this_method": false}, "notes_on_the_results": {"notes": ["No value is given. The ground state has moments, which a run in PBEsol didn't keep, and this calculation is of the crystal without them.", "The run's numbers follow all the same. They may be far off.", "Coupling: λ = 2.54, with 1.68 states per eV per atom at r²SCAN's Fermi level. The density of states is averaged over much less than 0.1 eV, and a mean over that range differs from it. The phonons that couple have a logarithmic mean of 15.6 meV and a root mean square of 17.5 meV, so λ⟨ω²⟩ = 776 meV². That product goes inversely as the mass of the atoms that move, so it weighs light atoms most, and compares the strength of scattering only between crystals of like masses. The highest phonon is 27.2 meV.", "Phonons under 15.9 meV give half of λ. By wavevector, the 37% of the zone that couples most strongly gives half. The three lowest of the 24 branches give 19%. By the atoms that move, Nb gives 2.08 and Ge gives 0.46.", "Transition: the isotropic Eliashberg equations give 34.4 K with an assumed repulsion of μ* = 0.13 at the phonons' root mean square energy, 37.5 K with 0.10 and 31.5 K with 0.16. McMillan's formula gives 28.5 K, and Allen and Dynes's 34.4 K.", "The anisotropic equations, which let the gap vary over the Fermi surface as it can in a clean crystal, and follow the density of states away from the Fermi level, give 34.6 K. At a quarter of that temperature, the middle 90% of the states at the Fermi level have gaps of 6.15 to 8.98 meV, a spread of 37% of their mean.", "The coupling makes the electrons 1 + λ = 3.54 times as heavy, and with that their heat capacity over the temperature is γ = 55.98 mJ/(mol K²) per formula unit. The bands alone give a plasma energy of E = 3.9 eV and a Fermi speed of v = 0.24 × 10⁶ m/s, in the mean over directions. Without defects, the London penetration depth is then ħc√(1 + λ)/E = 96 nm. Mitrović's fit gives a superconducting gap of Δ = 7.52 meV for the isotropic transition, and so a coherence length of ħv/(πΔ(1 + λ)) = 1.9 nm.", "With an eighth of the points on the mesh for the Fermi surface, λ comes out within 1%, and the transition 0.3 K higher. The full mesh's density of states is within 3% of the converged one. The phonons' own mesh wasn't refined. The phonons were calculated directly at none of the wavevectors that would double the primitive cell, so an instability there could be missed.", "Its λ is over 1.3, and one so large is often overstated. In our test, three compounds with one got about two to four times the λ that measurements give. The Fermi level lies on a narrow peak, where the density of states is 42% above its mean over about 0.2 eV either way. The smeared phonons don't feel that peak, and scattering would wash it out, so λ may be too high. Spin fluctuations are left out, and if they are strong here they would lower the transition, or remove it.", "The remaining notes are on the crystal's structure and ground state.", "Another structure of this formula, one from the Materials Project in space group P4_2/n, lies 42 meV per atom below the crystal.", "The magnetic order is undecided, since the lowest states are too close to rank with confidence. DFT often gives a metal weak moments that the real one lacks, so this one's may not be real."]}, "run_times": {"this_property": ["r²SCAN single point, 2 runs (8 atoms): 7 s (5×5×5 k-mesh) and 10 s (686 k-points) on 4 vCPUs (AMD EPYC).", "r²SCAN relaxation (8 atoms, 7×7×7 k-mesh, 3 steps): 8 s on 4 vCPUs (AMD EPYC).", "r²SCAN DFPT electron–phonon coupling with its ground state, Boltzmann resistivity and Eliashberg equations (8 atoms, 6×6×6 k-mesh, 3×3×3 q-mesh, 16×16×16 fine k- and q-mesh): 25 min on 60 vCPUs (Intel Xeon).", "Together these used 25 vCPU-hours."]}}